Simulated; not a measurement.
{"formula": "CuGa2O(SeO3)3", "space_group": "Pmna", "property": "refractive index and optical absorption", "method": {"name": "r²SCAN by independent particles, moved to HSE06's gap, without excitons, local fields, phonons or spin–orbit coupling", "program": "dft", "known_error": "We have no test on magnets, and in our tests on 54 other crystals with direct gaps over 1.2 eV, it missed the refractive index measured below the gap by 3% on average."}, "notes": ["The onsets share the error of HSE06's gap. In our tests on nine magnetic oxides of copper, HSE06's gap was always wider than the measured one, by 1.4 eV on average.", "The remaining notes are on the crystal's structure and ground state.", "r²SCAN binds monovalent Cu in oxides too weakly against divalent Cu and the metal, by about 0.1 eV for each Cu atom in our test against measurement. So it makes Cu₂O unstable against CuO and Cu, though the real one is stable.", "r²SCAN can choose the wrong magnetic order, or give one to a crystal that really has none."], "caution": "Some of these results are doubtful; see the notes after them.", "values": {"refractive_index_at_long_wavelengths": 1.82, "electronic_permittivity": 3.33, "refractive_index_at_589_nm": 1.85, "refractive_index_at_589_nm_by_polarisation": {"along a": 1.93, "along b": 1.82, "along c": 1.81}, "birefringence_at_long_wavelengths": 0.102, "birefringence_at_589_nm": 0.116, "abbe_number": 36, "onset_of_direct_absorption_at_1_per_μm_eV": 3.52, "onset_above_band_gap_eV": 0.12, "onset_of_direct_absorption_at_10_per_μm_eV": 4.73, "direct_absorption_at_589_nm_per_μm": 0, "efficiency_of_an_ideal_solar_cell_0.5_μm_thick_by_direct_absorption_percent": 1.1}, "structure": {"cell": {"a": 6.625, "b": 9.745, "c": 13.099}, "sites": [["Cu", "4g", 0.25, 0.1643, 0.25], ["Ga", "4g", 0.25, 0.7204, 0.25], ["Ga", "4h", 0, 0.492, 0.6236], ["Se", "4h", 0, 0.0517, 0.8798], ["Se", "4h", 0, 0.1952, 0.4682], ["Se", "4h", 0, 0.4254, 0.1337], ["O", "4h", 0, 0.0504, 0.2283], ["O", "4h", 0, 0.3716, 0.2597], ["O", "4h", 0, 0.3318, 0.7025], ["O", "4h", 0, 0.3758, 0.4841], ["O", "8i", 0.1976, 0.4618, 0.8676], ["O", "8i", 0.2009, 0.1551, 0.8583], ["O", "8i", 0.2068, 0.1769, 0.3935]], "relaxed_in": "r²SCAN", "starting_structure": "a measured one from the Crystallography Open Database"}, "ground_state": {"method": "r²SCAN", "program": "dft", "energy_above_hull_meV_per_atom": 11, "magnetic_order": "antiferromagnetic", "kind_of_order_is_decided_in_this_method": false}, "notes_on_the_results": {"notes": ["Every transition is moved up by 2.56 eV, which makes the least direct gap 3.41 eV, as in HSE06. That is also its band gap, to within 0.02 eV.", "The transition across r²SCAN's least direct gap, at Γ, is forbidden or nearly so: its Kane energy 2|p|²/m is under 0.01 eV. No transition at that point up to 3.0 eV higher has a mean Kane energy of 1 eV.", "Some polarisation reaches 1 per μm at 3.51 eV, and at 4.29 eV all of them do, a spread of 0.78 eV. By axis, it is first reached at 3.51 eV along a, 4.29 eV along b and 4.01 eV along c. In between, the strongest absorption falls back to 0.32 per μm, at 4.12 eV.", "Up to 10 eV, the mean ε₂, smoothed by 0.1 eV, has peaks of 0.47 at 3.6 eV, 0.50 at 4.8 eV and 0.77 at 5.8 eV.", "The mean indices, the absorption, its onsets and the efficiency are from n and k averaged over the three principal polarisations, whose permittivities are the eigenvalues of the complex tensor. The electronic permittivity is the mean of those eigenvalues in the static limit, and so needn't be the mean index squared.", "The shift exceeds the gap that it corrects, so the strength of the absorption near the edge is uncertain. Where that absorption is strong, the index is uncertain too, even at long wavelengths. In a magnet one shift for all transitions is crude, and those within an ion's own shell, which colour many such crystals, are missing. Local fields, which are strong in a molecule or a molecular ion, would lower the index most along its bonds, and can halve the birefringence.", "The remaining notes are on the crystal's structure and ground state.", "The crystal's relaxation moved far from the starting structure.", "The magnetic order is undecided, since the lowest states are too close to rank with confidence.", "Without a U, the gap in r²SCAN of a compound with moments on an open d shell can be several times too narrow."]}, "run_times": {"this_property": ["HSE06 single point with band energies (64 atoms, 4 k-points, bands at 6 k-points, spin-polarised): 2.2 min on 32 vCPUs (AMD EPYC).", "r²SCAN single point with independent-particle optics (64 atoms, 48 k-points, 24-point k-mesh for the optics, 490 bands, k·p interpolation between the k-points, spin-polarised): 5.4 min on 16 vCPUs (AMD EPYC).", "r²SCAN single point with independent-particle optics (64 atoms, 48 k-points, 1 k-point for the optics, 80 empty bands, spin-polarised): 6.4 min on 16 vCPUs (AMD EPYC).", "Together these used 4.3 vCPU-hours."]}}